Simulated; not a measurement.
{"series": "The ions of ZrFₙ(NMe2)2, in the gas", "what_changes": "the number of F ligands, n", "about": "These values are gathered from the members' own records, and the series may have further members that aren't given here. A pair of members is compared in the methods that have both. The methods disagree on it if two put it in opposite orders, each by more than any stated margin, and it's otherwise too close to tell if one is within that margin. Signs are counted likewise. A percentage is null where the mean size is within the margin. Agreement between methods doesn't show that they're right.", "quantities": [{"quantity": "the vertical ionisation energy, in eV", "methods_and_checks": ["Single points in PySCF, in a triple-zeta basis with diffuse functions (quadruple zeta for CCSD(T)), on ωB97X-D3(BJ) structures, with a shared spin–orbit shift and, unless the value is vertical, zero-point energy. A member may never have been made. The check that follows covers only the members that are marked as within it. On 24 measured vertical ionisation energies of transition metals' compounds (d⁰ and d¹⁰ halides and oxides, metallocenes and two carbonyls), ωB97M-V is off by a mean of 0.22 eV (2.3%), which passes the limit of 5% that was set beforehand, as do its trends."], "members": [{"member": "Zr(NMe2)2", "note": "The methods disagree on the spin of Zr(NMe2)2: the triplet is lower in r²SCAN-D4, by up to 0.03 eV. The relaxed Zr(NMe2)2 is taken as the singlet in every method. In ωB97M-V, Zr(NMe2)2 is a mixture of spins (⟨S²⟩ is 0.52, against 0.00 for a pure singlet), and no energy is corrected for that.", "ωB97M-V": 5.64, "PBE0-D3(BJ)": 5.56, "r²SCAN-D4": 5.54, "B2GP-PLYP-D3(BJ)": 5.6, "CCSD(T)": 5.65}, {"member": "ZrF(NMe2)2", "ωB97M-V": 5.93, "PBE0-D3(BJ)": 5.92, "r²SCAN-D4": 5.9, "B2GP-PLYP-D3(BJ)": 5.85}, {"member": "ZrF2(NMe2)2", "ωB97M-V": 8.39, "PBE0-D3(BJ)": 8.22, "r²SCAN-D4": 7.98, "B2GP-PLYP-D3(BJ)": 8.39}], "agreement": {"margin": 0.05, "all methods": {"on_each_member's_sign": {"agree": 3, "disagree": 0}, "on_each_pair's_order": {"agree": 3, "disagree": 0}}, "PBE0-D3(BJ) against ωB97M-V": {"on_each_member's_sign": {"agree": 3, "disagree": 0}, "on_each_pair's_order": {"agree": 3, "disagree": 0}, "mean_difference": -0.0867, "mean_absolute_difference_as_percent_of_the_mean_size": 1.3, "mean_absolute_difference_in_changes_between_members_as_percent_of_their_mean_size": 5.8}, "r²SCAN-D4 against ωB97M-V": {"on_each_member's_sign": {"agree": 3, "disagree": 0}, "on_each_pair's_order": {"agree": 3, "disagree": 0}, "mean_difference": -0.18, "mean_absolute_difference_as_percent_of_the_mean_size": 2.7, "mean_absolute_difference_in_changes_between_members_as_percent_of_their_mean_size": 13.8}, "B2GP-PLYP-D3(BJ) against ωB97M-V": {"on_each_member's_sign": {"agree": 3, "disagree": 0}, "on_each_pair's_order": {"agree": 3, "disagree": 0}, "mean_difference": -0.04, "mean_absolute_difference_as_percent_of_the_mean_size": 0.6, "mean_absolute_difference_in_changes_between_members_as_percent_of_their_mean_size": 2.9}}}, {"quantity": "the adiabatic ionisation energy, in eV", "methods_and_checks": ["Single points in PySCF, in a triple-zeta basis with diffuse functions (quadruple zeta for CCSD(T)), on ωB97X-D3(BJ) structures, with a shared spin–orbit shift and, unless the value is vertical, zero-point energy. A member may never have been made. Each ion has the lowest form that any start reached. Other isomers weren't searched for, and may lie lower. The check that follows covers only the members that are marked as within it. On 23 measured adiabatic ionisation energies of transition metals' compounds (small oxides, carbonyls, Cp compounds and three monofluorides), ωB97M-V is off by a mean of 0.22 eV (2.9%), which passes the limit of 5% that was set beforehand, as do its trends."], "members": [{"member": "Zr(NMe2)2", "note": "The methods disagree on the spin of Zr(NMe2)2: the triplet is lower in r²SCAN-D4, by up to 0.03 eV. The relaxed Zr(NMe2)2 is taken as the singlet in every method. In ωB97M-V, Zr(NMe2)2 is a mixture of spins (⟨S²⟩ is 0.52, against 0.00 for a pure singlet), and no energy is corrected for that.", "ωB97M-V": 5.49, "PBE0-D3(BJ)": 5.41, "r²SCAN-D4": 5.42, "B2GP-PLYP-D3(BJ)": 5.33, "CCSD(T)": 5.48}, {"member": "ZrF(NMe2)2", "ωB97M-V": 5.83, "PBE0-D3(BJ)": 5.83, "r²SCAN-D4": 5.84, "B2GP-PLYP-D3(BJ)": 5.78}, {"member": "ZrF2(NMe2)2", "ωB97M-V": 7.65, "PBE0-D3(BJ)": 7.44, "r²SCAN-D4": 7.3, "B2GP-PLYP-D3(BJ)": 7.63}], "agreement": {"margin": 0.05, "all methods": {"on_each_member's_sign": {"agree": 3, "disagree": 0}, "on_each_pair's_order": {"agree": 3, "disagree": 0}}, "PBE0-D3(BJ) against ωB97M-V": {"on_each_member's_sign": {"agree": 3, "disagree": 0}, "on_each_pair's_order": {"agree": 3, "disagree": 0}, "mean_difference": -0.0967, "mean_absolute_difference_as_percent_of_the_mean_size": 1.5, "mean_absolute_difference_in_changes_between_members_as_percent_of_their_mean_size": 9.7}, "r²SCAN-D4 against ωB97M-V": {"on_each_member's_sign": {"agree": 3, "disagree": 0}, "on_each_pair's_order": {"agree": 3, "disagree": 0}, "mean_difference": -0.137, "mean_absolute_difference_as_percent_of_the_mean_size": 2.3, "mean_absolute_difference_in_changes_between_members_as_percent_of_their_mean_size": 16.7}, "B2GP-PLYP-D3(BJ) against ωB97M-V": {"on_each_member's_sign": {"agree": 3, "disagree": 0}, "on_each_pair's_order": {"agree": 3, "disagree": 0}, "mean_difference": -0.0767, "mean_absolute_difference_as_percent_of_the_mean_size": 1.2, "mean_absolute_difference_in_changes_between_members_as_percent_of_their_mean_size": 6.5}}}, {"quantity": "the adiabatic electron affinity, in eV", "methods_and_checks": ["Single points in PySCF, in a triple-zeta basis with diffuse functions (quadruple zeta for CCSD(T)), on ωB97X-D3(BJ) structures, with a shared spin–orbit shift and, unless the value is vertical, zero-point energy. A member may never have been made. Each ion has the lowest form that any start reached. Other isomers weren't searched for, and may lie lower. The check that follows covers only the members that are marked as within it. On 36 measured adiabatic electron affinities of transition metals' compounds (mostly oxides and carbonyls, with only two halides), ωB97M-V is off by a mean of 0.20 eV (9.8%), which passes the limit of 12% that was set beforehand, as do its trends."], "members": [{"member": "Zr(NMe2)2", "note": "The methods disagree on the spin of Zr(NMe2)2: the triplet is lower in r²SCAN-D4, by up to 0.03 eV. The relaxed Zr(NMe2)2 is taken as the singlet in every method. In ωB97M-V, Zr(NMe2)2 is a mixture of spins (⟨S²⟩ is 0.52, against 0.00 for a pure singlet), and no energy is corrected for that. Its own record has more doubts.", "ωB97M-V": 0.36, "PBE0-D3(BJ)": 0.32, "r²SCAN-D4": 0.31, "B2GP-PLYP-D3(BJ)": 0.32, "CCSD(T)": 0.45}, {"member": "ZrF(NMe2)2", "ωB97M-V": 0.28, "PBE0-D3(BJ)": 0.22, "r²SCAN-D4": 0.2, "B2GP-PLYP-D3(BJ)": 0.35}, {"member": "ZrF2(NMe2)2", "note": "In ωB97M-V the anion lies above the neutral and a free electron, so it's at best metastable.", "ωB97M-V": -0.02, "PBE0-D3(BJ)": -0.08, "r²SCAN-D4": 0.0, "B2GP-PLYP-D3(BJ)": -0.09}], "agreement": {"margin": 0.05, "all methods": {"on_each_member's_sign": {"agree": 2, "disagree": 0, "too_close_to_tell": 1}, "on_each_pair's_order": {"agree": 2, "disagree": 0, "too_close_to_tell": 1}}, "PBE0-D3(BJ) against ωB97M-V": {"on_each_member's_sign": {"agree": 2, "disagree": 0, "too_close_to_tell": 1}, "on_each_pair's_order": {"agree": 3, "disagree": 0}, "mean_difference": -0.0533, "mean_absolute_difference_as_percent_of_the_mean_size": 24.2, "mean_absolute_difference_in_changes_between_members_as_percent_of_their_mean_size": 5.3}, "r²SCAN-D4 against ωB97M-V": {"on_each_member's_sign": {"agree": 2, "disagree": 0, "too_close_to_tell": 1}, "on_each_pair's_order": {"agree": 3, "disagree": 0}, "mean_difference": -0.0367, "mean_absolute_difference_as_percent_of_the_mean_size": 22.7, "mean_absolute_difference_in_changes_between_members_as_percent_of_their_mean_size": 26.3}, "B2GP-PLYP-D3(BJ) against ωB97M-V": {"on_each_member's_sign": {"agree": 2, "disagree": 0, "too_close_to_tell": 1}, "on_each_pair's_order": {"agree": 2, "disagree": 0, "too_close_to_tell": 1}, "mean_difference": -0.0133, "mean_absolute_difference_as_percent_of_the_mean_size": 27.3, "mean_absolute_difference_in_changes_between_members_as_percent_of_their_mean_size": 36.8}}}, {"quantity": "the peak of the total cross section for ionisation by electrons, in Å²", "methods_and_checks": ["The binary-encounter-Bethe (BEB) model, on PySCF's Hartree–Fock orbitals with its threshold moved to DFT's ionisation energy, or on G₀W₀'s levels from ωB97X-D3(BJ). Both have core potentials beyond Ne. On 1 measured peak cross section of a transition metal's compound, BEB on Hartree–Fock's levels is off by 0.30 Å² (2.0%), but that is too few to judge."], "members": [{"member": "Zr(NMe2)2", "note": "The methods disagree on the spin of Zr(NMe2)2: the triplet is lower in r²SCAN-D4, by up to 0.03 eV. The relaxed Zr(NMe2)2 is taken as the singlet in every method. In ωB97M-V, Zr(NMe2)2 is a mixture of spins (⟨S²⟩ is 0.52, against 0.00 for a pure singlet), and no energy is corrected for that.", "BEB on Hartree–Fock's levels": 21.1, "BEB on G₀W₀'s levels": 24.6}, {"member": "ZrF(NMe2)2", "BEB on Hartree–Fock's levels": 20.6, "BEB on G₀W₀'s levels": 23.8}, {"member": "ZrF2(NMe2)2", "BEB on Hartree–Fock's levels": 20.1, "BEB on G₀W₀'s levels": 23.3}], "agreement": {"BEB on G₀W₀'s levels against BEB on Hartree–Fock's levels": {"on_each_member's_sign": {"agree": 3, "disagree": 0}, "on_each_pair's_order": {"agree": 3, "disagree": 0}, "mean_difference": 3.3, "mean_absolute_difference_as_percent_of_the_mean_size": 16.0, "mean_absolute_difference_in_changes_between_members_as_percent_of_their_mean_size": 30.0}}}, {"quantity": "the mean static electronic polarisability, in Å³", "methods_and_checks": ["ωB97M-V without its VV10 term, in PySCF, with all electrons in x2c-TZVPPall and diffuse functions. The polarisability is the electronic part alone, from the dipole in small static fields. The check that follows covers only the members that are marked as within it. On 16 measured polarisabilities (of hydrides, halides, three metallocenes and OsO4), ωB97M-V is off by a mean of 0.31 Å³ (3.6%), which passes the limit of 6% that was set beforehand, as do its trends."], "members": [{"member": "Zr(NMe2)2", "note": "The methods disagree on the spin of Zr(NMe2)2: the triplet is lower in r²SCAN-D4, by up to 0.03 eV. The relaxed Zr(NMe2)2 is taken as the singlet in every method. In ωB97M-V, Zr(NMe2)2 is a mixture of spins (⟨S²⟩ is 0.52, against 0.00 for a pure singlet), and no energy is corrected for that.", "ωB97M-V": 23.5}, {"member": "ZrF(NMe2)2", "ωB97M-V": 18.8}, {"member": "ZrF2(NMe2)2", "ωB97M-V": 16.3}]}]}